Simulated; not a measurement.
{"formula": "Pb4FeSb6S14", "space_group": "P2_1/c", "property": "the elastic constants, and the bulk, shear and Young's moduli", "method": {"name": "small strains, starting from the crystal as relaxed in r²SCAN+D3", "program": "our DFT code", "run_in": "r²SCAN+D3", "as_run": ["Our DFT code strained the relaxed crystal, in r²SCAN+D3."], "in_general": "The cell is strained slightly along each independent direction, its atoms are relaxed, and the elastic constants are read from the stresses, in the ground state's own method and magnetic order. The moduli are Hill's means for a dense polycrystal at 0 K. They say how a perfect crystal gives at first, and nothing of when it yields or breaks. Our DFT code, VASP or ABINIT gives the forces and stresses, and our own scripts fit the constants to them. Outside our DFT code they also relax the atoms, and they correct VASP's stress for its cutoff."}, "notes": ["Our DFT code strained the relaxed crystal, in r²SCAN+D3."], "structure": {"cell": {"a": 4.044, "b": 19.154, "c": 15.604, "beta": 91.86}, "sites": [["Pb", "4e", 0.0347, 0.1389, 0.1779], ["Pb", "4e", 0.0618, 0.2418, 0.4211], ["Fe", "2a", 0, 0, 0], ["Sb", "4e", 0.3729, 0.6597, 0.8723], ["Sb", "4e", 0.3708, 0.5514, 0.1037], ["Sb", "4e", 0.3994, 0.0608, 0.8175], ["S", "4e", 0.0136, 0.6038, 0.581], ["S", "4e", 0.0271, 0.006, 0.2845], ["S", "4e", 0.0497, 0.1034, 0.5015], ["S", "4e", 0.0905, 0.2025, 0.721], ["S", "4e", 0.4243, 0.7303, 0.4511], ["S", "4e", 0.4466, 0.6601, 0.1855], ["S", "4e", 0.4771, 0.5442, 0.4063]], "relaxed_in": "r²SCAN+D3", "starting_structure": "a measured one from the Crystallography Open Database"}, "values": {"bulk_modulus_in_GPa": 36, "shear_modulus_in_GPa": 18, "Young's_modulus_in_GPa": 45}, "notes_on_the_results": {"notes": ["Elastic constants in GPa (atoms relaxed under strains of about 1%, x along a and y in the plane of a and b): C₁₁ = 54.1, C₁₂ = 21.6, C₁₃ = 31.3, C₂₂ = 59.9, C₂₃ = 23.2, C₃₃ = 59.2, C₄₄ = 23.7, C₅₅ = 23.9, C₆₆ = 12.3, C₁₅ = 6.2, C₂₅ = 2.3, C₃₅ = 0.4, C₄₆ = −0.4.", "A polycrystal, by Hill's mean: bulk modulus 35.9 GPa, shear modulus 17.6 GPa, Young's modulus 45.3 GPa, Poisson's ratio 0.29."]}, "run_times": {"this_calculation": ["Our DFT code, r²SCAN+D3 relaxation in a fixed cell for the elastic constants, 9 runs (50 atoms, 56 k-points, spin-polarised): from 8.6 min (5 steps) to 32 min (7 steps) on 16 vCPUs, summing to 2.5 h.", "Our DFT code, r²SCAN+D3 single point for the elastic constants (50 atoms, 56 k-points, spin-polarised): 2.0 min on 16 vCPUs (AMD EPYC).", "Together these used 41 vCPU-hours."]}}